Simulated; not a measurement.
{"formula": "SrHfO3", "space_group": "I4/mcm", "property": "point defect", "of": {"defect": "O vacancy", "site": ["O", "4a", 0, 0, 0.25]}, "method": {"name": "r²SCAN supercell at one k-point, searched from several starting structures in PBEsol, corrected for its size, and set against HSE06's band edges", "program": "VASP 6.6.1, with our DFT code for the band edges and the permittivity, and pydefect 0.10.1 for the correction", "known_error": "Seven anion vacancies' levels were 0.6 eV from measured ones on average; formation energies were 0.5 eV off for Schottky and Frenkel pairs, nearly all in halides, and a like calculation of neutral oxygen vacancies was 0.8 eV off."}, "notes": ["The remaining notes are on the crystal's structure and ground state.", "A real form can lie above another if it is made at high pressure or temperature. DFT can also misrank two forms, as r²SCAN puts rutile above anatase, and hcp Co above bcc.", "The gap in r²SCAN is typically 20 to 30% too narrow, by our tests.", "With spin–orbit coupling a gap in r²SCAN is usually too narrow, so it needn't be nearer the real one than the gap without."], "caution": "Some of these results are doubtful; see the notes after them.", "structure": {"cell": {"a": 5.742, "c": 8.295}, "sites": [["Sr", "4b", 0, 0.5, 0.25], ["Hf", "4c", 0, 0, 0], ["O", "4a", 0, 0, 0.25], ["O", "8h", 0.1958, 0.6958, 0]], "relaxed_in": "r²SCAN", "starting_structure": "a calculated one from the Materials Project"}, "values": {"host_band_gap_eV": 5.72, "stable_charges": [2, 1, 0], "further_charges_may_be_stable": true, "transition_levels": [{"charges": "+2/+1", "above_valence_band_eV": 3.47, "below_conduction_band_eV": 2.26}, {"charges": "+1/0", "above_valence_band_eV": 4.27, "below_conduction_band_eV": 1.45}], "formation_energy_with_fermi_level_at_valence_band_top_eV": {"+2": -6.75, "+1": -3.28, "0": 0.99}, "formation_energy_with_fermi_level_in_mid_gap_eV": -1.02, "growth_for_these_energies": {"favours_the_defect": "most", "chemical_potentials_from_elements_at_0_K_eV": {"O": -6.08}, "in_equilibrium_with": ["elemental Hf", "elemental Sr"]}, "opposite_growth": {"chemical_potentials_from_elements_at_0_K_eV": {"O": -1.1}, "in_equilibrium_with": ["O₂ gas at 1000 K and 1 bar"], "adds_to_formation_energy_eV": 4.97}, "unpaired_electrons": {"+2": 0, "+1": 1, "0": 0}, "capture_of_a_carrier": {"charge_before": 1, "captures": "hole", "zero_phonon_line_eV": 3.47, "relaxation_energy_eV": 1.06, "mean_phonon_energy_meV": 49, "huang_rhys_factor": 21.7, "classical_barrier_to_nonradiative_capture_eV": 1.37, "emission_peak_if_radiative_eV": 2.41, "emission_width_at_300_K_eV": 0.62}}, "ground_state": {"method": "r²SCAN", "program": "our DFT code", "energy_above_hull_meV_per_atom": 7, "magnetic_order": "none"}, "notes_on_the_results": {"notes": ["The perfect crystal gains by a distortion that a defect or a carrier set off in another calculation, so it is probably unstable at 0 K, and these numbers are for the undistorted form.", "Charges from +2 to 0 were calculated, in a supercell of 60 atoms whose images lie 10.0 Å apart. There, at one mean-value k-point, away from Γ, VASP relaxed eight defect structures with PBEsol, and then, with r²SCAN, the best at each charge that the defect held. A relaxation stops, often at its first step in the second functional, once it is predicted to gain under 4 meV more in the first or 8 meV in the second, and that gain is counted. One that runs out of steps may have up to 50 meV left. The size correction (after Kumagai and Oba) uses a static permittivity of 26 to 38 by axis. Of two sites it is on the one that is lowest at a charge of +2, by 0.08 eV in PBEsol. Its other charges were started only there, and on another site its levels may differ.", "Aligned by the mean electrostatic potential, HSE06's valence-band top lies 0.71 eV below r²SCAN's, and its conduction-band bottom 0.36 eV above r²SCAN's, whose gap is 4.66 eV with the supercell's settings. These values leave out spin–orbit coupling, which narrows the ground state's gap by 0.12 eV. Unless it is said below, a deep level stays put while those edges move, so its depth changes by that edge's shift.", "At a charge of +2, its 2 nearest Hf (at first 2.07 Å away) move about 0.15 Å outwards. At a charge of +1, with one unpaired electron and 48% of the atoms' spin on two Hf, its 2 nearest Hf (at first 2.07 Å away) move about 0.1 Å outwards. At a charge of 0, its 2 nearest Hf (at first 2.07 Å away) move by under 0.05 Å on average.", "At a charge of +1 the defect can capture a hole from the valence-band top, which frees 3.47 eV. The atoms then move, by 3.0 amu^½ Å in mass-weighted distance, and give 1.06 eV to phonons, so the emission peaks at 2.41 eV. Of that relaxation, 0.37 eV is the correction for the cell's size, mostly for the ions' polarisation beyond it. The motion and its forces are only those within the cell. By the forces that set off that motion, the phonons' mean energy is 49 meV, and so the Huang–Rhys factor is 22. That makes the band 0.53 eV wide at half its height in the cold, and 0.62 eV at 300 K. The two states' parabolas cross 1.4 eV up, which is the classical barrier to capture without light. Any error in HSE06's gap passes into these energies. Stiff modes rule the phonons' mean energy, so the Huang–Rhys factor is a lower bound. The hole is taken from its band's edge, though by this method it first traps itself in this crystal, by 0.49 eV, which would lower the zero-phonon line by as much. In our tests in GaN, this method's emission peaks were 0.15 to 0.9 eV too low.", "No run was made at a negative charge, since the search stops where PBEsol shows no level of the defect's own for more electrons, so such a state isn't ruled out.", "O₂ is taken as no richer than at 1000 K and 1 bar, and all else is at 0 K. With the Fermi level less than 3.37 eV above the valence-band top its energy is below zero, so it would form until it had pushed the Fermi level back.", "HSE06 often makes so wide a gap too narrow, by a few tenths of an eV or, in the widest, by over 2 eV, so levels may lie further from one edge or both than is given, and one just inside the true gap may be missed. The edges' error also passes into the formation energies of charged states, and of those with a shallow or localised carrier.", "The remaining notes are on the crystal's structure and ground state.", "The crystal lies 7 meV per atom above another structure of this formula, one from the Materials Project in space group Pnma."]}, "run_times": {"this_property": ["Our DFT code, HSE06 single point with band energies (10 atoms, 75 k-points, bands at 2 k-points): 29 s on 16 vCPUs (AMD EPYC).", "Our DFT code, r²SCAN single point with band energies (10 atoms, 5×5×5 k-mesh, bands at 4 k-points): 9 s on 4 vCPUs (AMD EPYC).", "Our DFT code, r²SCAN DFPT Γ-point phonons, permittivity and Born charges with their ground state (10 atoms, 75 k-points, further k-points of its own for the field's response): 50 s on 4 vCPUs (Intel Xeon 6975P-C).", "pydefect, finite-size charge corrections, 9 runs: 2 to 3 s each on 4 vCPUs, summing to 23 s.", "Its runs, timed or not, include those on the perfect crystal, and any on an element, but not those behind its hull of competing phases."]}}